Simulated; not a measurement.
{"formula": "LiAsSe2", "space_group": "Cc", "property": "point defect", "of": {"defect": "As on Se's site", "site": ["Se", "4a", 0.2574, 0.2869, 0.2768]}, "method": {"name": "HSE06 supercell at one k-point, with the atoms held where r²SCAN left them after a search in PBEsol, and corrected for its size", "program": "VASP 6.6.1, with our DFT code for the band gap and the permittivities, and pydefect 0.10.1 for the correction"}, "notes": ["Only the nearest neighbours are listed, so longer bonds may be left out."], "caution": "Some of these results are doubtful; see the notes after them.", "structure": {"cell": {"a": 12.48, "b": 5.612, "c": 5.637, "beta": 112.72}, "sites": [["Li", "4a", 0, 0.2323, 0], ["As", "4a", 0.2155, 0.283, 0.6711], ["Se", "4a", 0.0136, 0.2634, 0.5193], ["Se", "4a", 0.2574, 0.2869, 0.2768]], "relaxed_in": "r²SCAN", "starting_structure": "a measured one from the Crystallography Open Database"}, "values": {"host_band_gap_eV": 1.28, "stable_charges": [3, 1, -1], "transition_levels": [{"charges": "+3/+1", "above_valence_band_eV": 0.11, "below_conduction_band_eV": 1.18}, {"charges": "+1/-1", "above_valence_band_eV": 0.28, "below_conduction_band_eV": 1.0}]}, "ground_state": {"method": "r²SCAN", "program": "our DFT code", "energy_above_hull_meV_per_atom": 0, "magnetic_order": "none"}, "notes_on_the_results": {"notes": ["Charges from +3 to −1 were calculated, in a supercell of 48 atoms whose images lie 10.7 Å apart. There, at one mean-value k-point, away from Γ, VASP relaxed 20 defect structures with PBEsol, and then, with r²SCAN, the best at each charge that the defect held. A relaxation stops, often at its first step in the second functional, once it is predicted to gain under 4 meV more in the first or 8 meV in the second, and that gain is counted. One that runs out of steps may have up to 50 meV left. The size correction (after Kumagai and Oba) uses a static permittivity of 10.9 to 18.7 by axis. Of two sites it is on the one that is lowest at a charge of −1, by 1.00 eV in PBEsol. Its other charges were started only there, and on another site its levels may differ.", "VASP then ran HSE06 on five of the defect's structures and on the perfect cell, with the atoms held. Those are the states that were stable in r²SCAN or might become so, and the hybrid hasn't tested any other charge. The valence-band top is the perfect cell's highest level, moved by r²SCAN's step from its k-point to the true top, and the gap of 1.3 eV is HSE06's by our DFT code.", "As the Fermi level rises through the gap, the defect's charge goes from +3 to +1, then −1. (+3/+1) lies 0.11 eV above the valence-band top and 1.18 eV below the conduction-band bottom. It takes more than one electron at once (negative U), and there the charge +2 lies 0.11 eV higher. (+1/−1) lies 0.28 eV above the valence-band top and 1.00 eV below the conduction-band bottom. It takes more than one electron at once (negative U), and there the charge 0 lies 0.25 eV higher by a hydrogen-like estimate.", "Counting from the valence-band top, the study from r²SCAN's energies, in the same gap, has (+3/+1) at 0.02 eV; (+1/−1) at 0.19 eV.", "At a charge of −1, it has 3 As at 2.50 to 2.61 Å and 1 Li at 2.77 Å, where Se had 2 As at 2.48 Å and 2 Li at 2.80 to 3.00 Å (of which 1 Li is now 3.31 Å away), and lies 0.3 Å off the site. At a charge of +1, it has 2 As at 2.47 to 2.52 Å, 1 Se at 2.48 Å and 1 Li at 2.76 Å, where Se had 2 As at 2.48 Å and 2 Li at 2.80 to 3.00 Å (of which 1 Li is now 3.65 Å away), and lies 0.7 Å off the site, and one Se atom has moved 0.8 Å towards the defect's site. At a charge of +3, it has 2 Se at 2.46 Å, 1 As at 2.54 Å and 1 Li at 2.94 Å, where Se had 2 As at 2.48 Å and 2 Li at 2.80 to 3.00 Å (of which 1 Li is now 4.51 Å away and 1 As is now 3.13 Å away), and lies 1.8 Å off the site, and one Se atom has moved 0.8 Å off its site.", "That near the valence-band top, and at so high a charge, (+3/+1) may not lie in the gap at all, given the error of the correction for the cell's size.", "The remaining notes are on the crystal's structure and ground state.", "Learned potentials relaxed some other structures of this formula and put them higher, and DFT didn't calculate them, so one may still be lower.", "At its size, the gap in r²SCAN is typically 20 to 40% too narrow, by our tests, and can be under half the real one."], "on_the_method": {"known_error": "This sort of defect wasn't checked systematically, but donors' levels deeper than 0.1 eV were 0.3 eV from measured ones on average, and anion vacancies' 0.5 eV."}}, "run_times": {"this_property": ["Our DFT code, r²SCAN single point (8 atoms, 48 k-points): 11 s on 4 vCPUs (AMD EPYC).", "Our DFT code, HSE06 single point with band energies (8 atoms, 100 k-points, bands at 3 k-points): 2.2 min on 16 vCPUs (AMD EPYC).", "Our DFT code, r²SCAN single point with band energies (8 atoms, 5×5×5 k-mesh, bands at 4 k-points): 14 s on 4 vCPUs (AMD EPYC).", "Our DFT code, r²SCAN DFPT Γ-point phonons, permittivity and Born charges with their ground state (8 atoms, 128 k-points, 432-point k-mesh for the density and further k-points of its own for the field's response): 2.6 min on 16 vCPUs (AMD EPYC).", "pydefect, finite-size charge corrections, 29 runs: 2 to 4 s each on 4 vCPUs (AMD EPYC), summing to 84 s.", "Its runs, timed or not, include those on the perfect crystal, and the semilocal search for the defect's structures."]}}